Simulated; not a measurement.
{"subject": "Segregation of W in place of Ru to the Σ3 (111)[1-10] symmetric tilt boundary of RuAl (CsCl type)", "series": ["Guests in place of Ru at the Σ3 (111)[1-10] symmetric tilt boundary of RuAl (CsCl type), in which the guest changes", "W in place of Ru at the grain boundaries of RuAl (CsCl type), in which the boundary changes"], "method": "Plane-wave PAW r²SCAN, at a cutoff of 450 eV, with no spin–orbit coupling, zero-point energy or entropy. The periodic cell has 112 sites and one guest for every 0.62 nm² of the boundary, 8.4 Å from its images. Its size is fixed, and its second boundary, whose atoms are held, is 12.5 Å away. The learned potential PET-MAD proposed forms at the boundary from 24 starts. r²SCAN relaxed 2 of those forms, mostly the likeliest to be lowest. The perfect crystal, in a cell of 128 sites, was searched likewise. Throughout, the perfect crystal included, the guest replaces one Ru atom. It may prefer another sort of site, which isn't compared here. A guest beside a vacancy wasn't tried, and a large one may lie lower there. Relaxations ran to 0.015 eV/Å, looser than the program's default, on 6 k-points with a Gaussian smearing of 0.25 eV. Each energy is a single point on 39 k-points, at a smearing of 0.15 eV, with a search for lower electronic states, extrapolated to no smearing. In those the program solves a few k-points and interpolates to the rest, which isn't its default, and the search's trials take a coarser mesh. The other cells' meshes are about as dense. The other methods are such single points on r²SCAN's lowest structures, scaled to their own volume of RuAl: PBEsol (360 eV, lengths × 0.9975) and RPBE (360 eV, lengths × 1.0131). Neighbours are an element's atoms up to 1.25 times as far as its nearest. A segregation energy is a form's energy less that of the guest's lowest form in the perfect crystal, so a negative one means that the boundary binds it. Whether the guest would dissolve or precipitate isn't tested.", "known_errors": "In our tests on 6 cases in conducting compounds, twice the area moved the lowest segregation energy by 0.03 eV on average (3% of the mean size, and at most 0.05 eV), and the change in the work of separation by 0.02 eV on average (2% of the mean size, and at most 0.03 eV). Harder searches on other potentials found a form over 0.05 eV lower, in the bulk or at the boundary, in 1 of 20 random cases, and on the faces in 1 of 20. The wider cells were of NiAl, RuAl and TiN, the searches were in those, ZrN and TaN, and neither had a silicide or an antisite.", "lab_check": "Too few measurements could be compared to pass or fail our segregation energies in conducting compounds. Against the only one, a loosely measured free energy in NiAl, r²SCAN bound the guest too strongly, by 438% of the measured size.", "clean_boundary": {"method": "r²SCAN", "crystal": "CsCl type", "sigma": 3, "disorientation_deg": 60.0, "energy_J_m2": 1.557, "excess_volume_A": 0.43, "work_of_separation_J_m2": 4.41, "roomiest_hole_radius_A": 2.08, "roomiest_hole_radius_in_the_bulk_A": 1.67, "repeat_in_coincidence_cells": 1, "found_by": "A search of 1,140 trials on interatomic potentials, ranked by the learned PET-MAD, varied the grains' slide, the boundary's number of atoms and its repeat, at the crystal's composition. r²SCAN relaxed the lowest candidates, and this is the lowest of those that ended soundly, or the simplest that ties with it."}, "in_the_perfect_crystal": [{"form": "in place of Ru", "r²SCAN": {"site_without_the_guest": {"neighbours": "8 Al at a mean 2.58 Å and 6 Ru at a mean 2.98 Å", "Voronoi_volume_A3": 13.3}, "guest_to_neighbours_A": {"Ru": [2.63, 2.66, 2.75, 2.95, 3.02, 3.03], "Al": [2.67, 2.7, 2.73, 2.73, 2.76, 2.76, 2.79, 2.81]}, "guest_Voronoi_volume_A3": 14.3, "largest_move_of_the_host_A": 0.26, "guest_Bader_charge_e": -0.28, "guest_Hirshfeld_moment_muB": 0.0}, "PBEsol": {"guest_Hirshfeld_moment_muB": 0.0}, "RPBE": {"guest_Hirshfeld_moment_muB": 0.0}}], "at_the_boundary": [{"form": "in place of Ru, 1.2 Å from the plane", "such_places_per_nm2": 12.98, "r²SCAN": {"site_without_the_guest": {"neighbours": "4 Ru at a mean 2.70 Å and 7 Al at a mean 2.63 Å", "Voronoi_volume_A3": 13.6}, "guest_to_neighbours_A": {"Ru": [2.38, 2.56, 2.56, 2.57], "Al": [2.6, 2.7, 2.7, 2.7, 2.83, 2.83, 2.83]}, "guest_Voronoi_volume_A3": 13.9, "largest_move_of_the_host_A": 0.2, "guest_Bader_charge_e": -0.02, "guest_Hirshfeld_moment_muB": 0.0, "segregation_energy_eV": -0.8}, "PBEsol": {"guest_Hirshfeld_moment_muB": 0.0}, "RPBE": {"guest_Hirshfeld_moment_muB": 0.0}}, {"form": "in place of Ru, 2.6 Å from the plane", "such_places_per_nm2": 12.98, "r²SCAN": {"site_without_the_guest": {"neighbours": "8 Al at a mean 2.62 Å and 6 Ru at a mean 2.96 Å", "Voronoi_volume_A3": 13.5}, "guest_to_neighbours_A": {"Ru": [2.56, 2.56, 2.56, 3.19, 3.19, 3.19], "Al": [2.65, 2.65, 2.65, 2.66, 2.86, 2.86, 2.86, 2.99]}, "guest_Voronoi_volume_A3": 14.3, "largest_move_of_the_host_A": 0.27, "guest_Bader_charge_e": -0.4, "guest_Hirshfeld_moment_muB": 0.0, "segregation_energy_eV": -0.56}}], "lowest_form": {"segregation_energy_eV": {"r²SCAN": -0.8, "PBEsol": -0.8, "RPBE": -0.79}, "agreement": "The methods agree on the sign. In r²SCAN, PBEsol and RPBE the boundary binds the guest. They span 0.01 eV, or 1% of the largest."}, "cohesion": {"method": "The cell is parted at a weak cut, though not the weakest, by 13 Å of vacuum, with a dipole correction, and relaxed. The change in the work of separation is the guest's energy on the faces less that in its lowest form at the boundary (Rice and Wang's measure), so a positive one strengthens it and a negative one embrittles it. This is ideal brittle parting, with no plasticity, and it matters only as far as the guest gathers there. r²SCAN relaxed 2 of the potential's forms on the faces.", "lab_check": "Too few measurements could be compared to pass or fail our changes to cohesion in conducting compounds. r²SCAN had the right sign for 0 of 2 guests that mechanical tests find to strengthen NiAl's boundaries, or for 2 of 2 with the guest left where the cut finds it. No other compound was checked.", "doubts": ["Some of these results are doubtful; see the notes after them."], "with_the_guest_in_its_lowest_form_on_or_just_under_either_face": {"form": "in place of Ru, 1.1 Å beneath the outermost plane of a face that ends in Ru", "r²SCAN": {"site_without_the_guest": {"neighbours": "7 Al at a mean 2.61 Å and 6 Ru at a mean 2.94 Å", "Voronoi_volume_A3": 15.0}, "guest_to_neighbours_A": {"Ru": [2.41, 2.41, 2.41], "Al": [2.69, 2.69, 2.69, 2.83, 2.84, 2.84, 3.0]}, "guest_Voronoi_volume_A3": 14.8, "largest_move_of_the_host_A": 0.3, "guest_Bader_charge_e": 0.31, "guest_Hirshfeld_moment_muB": 0.03, "change_in_work_function_eV": 0.02, "segregation_energy_eV": -1.41}, "PBEsol": {"guest_Hirshfeld_moment_muB": 0.0}, "RPBE": {"guest_Hirshfeld_moment_muB": 0.0}, "change_in_work_of_separation_eV_per_guest": {"r²SCAN": -0.61, "PBEsol": -1.43, "RPBE": -1.15}, "at_this_coverage": {"r²SCAN": {"J_m2": -0.16, "percent_of_the_clean_work": -3.6}}, "agreement": "The methods agree on the sign. In r²SCAN, PBEsol and RPBE it lowers the work of this parting, which may not be the easiest. They span 0.82 eV, or 57% of the largest."}, "with_the_guest_left_where_that_cut_finds_it": {"form": "in place of Ru, 0.2 Å beneath the outermost plane of a face that ends in Ru", "r²SCAN": {"site_without_the_guest": {"neighbours": "4 Al at a mean 2.52 Å and 3 Ru at a mean 2.81 Å"}, "guest_to_neighbours_A": {"Ru": [2.43, 2.43, 2.44], "Al": [2.53, 2.72, 2.72, 2.72]}, "largest_move_of_the_host_A": 0.3, "guest_Bader_charge_e": 0.04, "guest_Hirshfeld_moment_muB": 0.3, "change_in_work_function_eV": -0.03, "segregation_energy_eV": -0.42}, "PBEsol": {"guest_Hirshfeld_moment_muB": 0.0}, "RPBE": {"guest_Hirshfeld_moment_muB": 0.11}, "change_in_work_of_separation_eV_per_guest": {"r²SCAN": 0.38, "PBEsol": -0.31, "RPBE": -0.02}, "at_this_coverage": {"r²SCAN": {"J_m2": 0.1, "percent_of_the_clean_work": 2.2}}, "agreement": "The methods disagree on the sign. In PBEsol it lowers the work of this parting, which isn't the easiest. In r²SCAN it raises the work of this parting, which isn't the easiest. In RPBE the value is within 0.05 eV of zero. They span 0.69 eV, or 182% of the largest."}, "notes_on_the_results": {"doubts": ["In r²SCAN, PBEsol and RPBE, on the faces, the cell without the guest is magnetic, and the guest can change its moments.", "So its faces are metastable, and the value of a guest that disturbs them is unsure by up to about 0.8 eV."]}}, "structure": {"about": "The lowest form at the boundary, relaxed in r²SCAN, in Å, from the guest outwards. The boundary is normal to z.", "cell": [[8.437, 0.0, 0.0], [4.219, 7.307, 0.0], [0.0, 0.0, 24.968]], "atoms": "W 0.00 0.00 0.00; Ru 0.00 0.00 2.38; Ru 1.97 -1.14 -1.19; Ru -1.97 -1.14 -1.19; Ru 0.00 2.27 -1.19; Al 0.00 0.00 -2.60; Al 0.00 -2.61 -0.68; Al -2.26 1.31 -0.68; Al 2.26 1.31 -0.68; Al -2.13 -1.23 1.40; Al 2.13 -1.23 1.40; Al 0.00 2.47 1.40; Ru 0.00 -2.43 -3.19; Ru 2.10 1.22 -3.19; Ru -2.10 1.22 -3.19; Al 2.07 1.19 3.26; Al -2.07 1.20 3.26; Al 0.00 -2.39 3.26; Ru -4.22 -0.04 0.19; Ru -2.14 -3.64 0.19; Ru 0.00 2.45 3.96; Ru 2.13 -1.23 3.96; Ru -2.13 -1.23 3.97; Al 2.11 -1.22 -4.07; Al -2.11 -1.22 -4.07; Al 0.00 2.44 -4.07; Al 2.11 -3.65 -2.42; Al -2.11 -3.65 -2.42; Al 4.22 0.00 -2.43; Al -4.22 -2.44 -0.60; Ru 4.22 0.02 2.52; Ru 2.13 3.64 2.52; Ru 0.00 0.00 -4.99; Al 4.22 2.44 1.21; Al 0.00 0.00 5.03; Ru 4.22 2.44 -1.46; Ru -4.22 -2.43 -3.12; Al -4.22 -2.44 3.30; Ru 4.22 2.44 3.87; Ru 2.11 1.22 5.80; Ru -2.11 1.22 5.80; Ru 0.00 -2.43 5.80; Al 2.12 1.22 -5.82; Al -2.12 1.22 -5.82; Al 0.00 -2.45 -5.82; Al 4.22 2.44 -4.10; Ru -2.12 -3.65 -4.93; Ru -4.22 -0.01 -4.93; Al 4.22 0.00 5.08; Al -2.11 -3.65 5.08; Al 2.11 -3.65 5.08; Al 2.11 -1.22 6.68; Al 0.00 2.43 6.68; Al -2.11 -1.22 6.68; Ru 0.00 2.43 -6.69; Ru 2.11 -1.22 -6.69; Ru -2.11 -1.22 -6.69; Ru -6.30 -3.64 0.19; Al 0.00 0.00 -7.46; Ru 0.00 0.00 7.54; Al -4.22 -2.44 -5.81; Ru -4.22 -2.44 5.84; Ru 6.30 3.64 2.52; Al 4.22 2.43 6.67; Ru 4.22 2.43 -6.70; Al 2.11 3.65 -7.42; Al -2.11 3.65 -7.42; Al -4.22 0.00 -7.42; Ru 2.11 3.65 7.56; Ru 4.22 0.00 7.56; Al 2.11 1.21 8.43; Al -2.11 1.21 8.43; Al 0.00 -2.44 8.43; Ru -6.32 -3.65 -4.93; Ru 2.11 1.22 -8.57; Ru -2.11 1.22 -8.57; Ru 0.00 -2.44 -8.57; Al 0.00 2.43 -9.22; Al 2.11 -1.22 -9.22; Al -2.11 -1.22 -9.22; Ru 0.00 2.43 9.31; Ru 2.11 -1.22 9.31; Ru -2.11 -1.22 9.31; Al -4.22 -2.44 8.45; Ru -4.22 -2.44 -8.57; Ru 0.00 0.00 -10.02; Al 0.00 0.00 10.04; Al 4.22 2.43 -9.22; Ru 4.22 2.43 9.30; Ru 6.32 3.65 7.56; Ru 2.11 3.65 -10.02; Ru 4.22 0.00 -10.02; Al 2.11 3.65 10.05; Al -2.11 3.65 10.05; Al -4.22 0.00 10.05; Ru -2.11 1.22 11.18; Ru 2.11 1.22 11.18; Ru 0.00 -2.44 11.18; Al 2.11 1.22 -11.18; Al -2.11 1.22 -11.18; Al 0.00 -2.44 -11.18; Al 0.00 2.43 11.83; Al 2.11 -1.22 11.83; Al -2.11 -1.22 11.83; Al -4.22 -2.44 -11.18; Ru -4.22 -2.44 11.18; Ru 0.00 0.00 -12.34; Ru 6.33 3.65 -10.02; Al 4.22 2.43 11.83; Ru 2.11 3.65 -12.34; Ru 4.22 0.00 -12.34; Ru 6.33 3.65 -12.34"}, "run_times": ["relaxations with the learned potential PET-MAD, which propose the guest's sites, 3 runs (112 to 128 atoms): 70 to 96 s each on 16 vCPUs (AMD EPYC, Intel Xeon).", "r²SCAN relaxation, 10 runs (112 to 128 atoms): 88 to 1,512 s each on 8 vCPUs (AMD EPYC, Intel Xeon).", "r²SCAN single point, with a search for lower electronic states, in the DFT code (128 atoms): 162 s on 16 vCPUs (AMD EPYC).", "r²SCAN single point, with a search for lower electronic states, in the DFT code, 2 runs (112 to 128 atoms): 36 to 79 s each on one H200.", "PBEsol stresses of the perfect crystal, for its lattice, in the DFT code (2 atoms): 5 s on 16 vCPUs (AMD EPYC).", "PBEsol single point, with a search for lower electronic states, in the DFT code, 3 runs (112 to 128 atoms): 22 to 42 s each on one H100.", "PBEsol single point, with a search for lower electronic states, in the DFT code, 2 runs (112 to 128 atoms): 17 to 33 s each on one H200.", "RPBE stresses of the perfect crystal, for its lattice, in the DFT code (2 atoms): 5 s on 16 vCPUs (AMD EPYC).", "RPBE single point, with a search for lower electronic states, in the DFT code, 2 runs (112 to 128 atoms): 24 to 56 s each on one H200.", "RPBE single point, with a search for lower electronic states, in the DFT code, 3 runs (112 to 128 atoms): 21 to 29 s each on one H100.", "r²SCAN single point, with a search for lower electronic states, in the DFT code, 3 runs (112 atoms): 598 to 1,063 s each on 8 vCPUs (AMD EPYC, Intel Xeon).", "PBEsol single point, with a search for lower electronic states, in the DFT code, 2 runs (112 atoms): 312 to 632 s each on 8 vCPUs (AMD EPYC, Intel Xeon).", "RPBE single point, with a search for lower electronic states, in the DFT code, 2 runs (112 atoms): 357 to 520 s each on 8 vCPUs (AMD EPYC, Intel Xeon).", "r²SCAN single point, with a search for lower electronic states, in the DFT code, 2 runs (112 atoms): 75 to 77 s each on one H100."]}